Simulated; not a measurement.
{"formula": "La2TiO5", "space_group": "Pnma", "property": "lattice thermal conductivity", "of": {"temperature_K": 600}, "method": {"name": "the phonons' Boltzmann equation with three-phonon, four-phonon and isotope scattering, and wave-like tunnelling between branches, on forces from r²SCAN", "program": "The DFT code, phono3py 4.13 and FourPhonon 1.3, with our own scripts for the force constants", "known_error": "In our tests near 300 K, some in PBEsol, crystals that were too anharmonic for this method or had imaginary modes came out at 0.3 to 4 times the measured value."}, "notes": ["Wavevectors q are in the reciprocal axes of the conventional cell.", "The remaining notes are on the crystal's structure and ground state.", "In a wide-gap oxide of Ti, V, Nb, Ta, Mo or W, the gap in r²SCAN is typically 0 to 15% below the measured edge of absorption, by our tests."], "caution": "Some of these results are doubtful; see the notes after them.", "structure": {"cell": {"a": 11.038, "b": 3.929, "c": 11.431}, "sites": [["La", "4c", 0.096, 0.25, 0.2157], ["La", "4c", 0.1364, 0.25, 0.5608], ["Ti", "4c", 0.1935, 0.25, 0.8722], ["O", "4c", 0.0385, 0.25, 0.8299], ["O", "4c", 0.2264, 0.25, 0.0337], ["O", "4c", 0.2618, 0.25, 0.3758], ["O", "4c", 0.2811, 0.25, 0.7298], ["O", "4c", 0.4915, 0.25, 0.102]], "relaxed_in": "r²SCAN", "starting_structure": "a measured one from the Crystallography Open Database"}, "values": {"conductivity_W_per_m_K": null}, "ground_state": {"method": "r²SCAN", "program": "dft", "energy_above_hull_meV_per_atom": 0, "magnetic_order": "none"}, "notes_on_the_results": {"notes": ["The conductivity isn't settled, since at 600 K the calculated widths of its phonons are on average 10.1% of their frequencies, and we trust this perturbation theory only up to 8%. The fitted force constants give no imaginary phonon.", "The solution itself came to 1.70 W/(m K), as a mean over directions. That and the figures below may be far off, and count as no values. In our tests, crystals that were too anharmonic mostly came out at 0.4 to 0.9 times their measured conductivities, but CuI at 4 times. The force constants were fitted to the forces in 46 randomly displaced supercells, with Born charges found by perturbation theory with r²SCAN.", "By direction, the solution came to 1.35 W/(m K) along a, 2.46 along b and 1.28 along c.", "The heat capacity is 2.51 MJ/(m³ K). In displacements as large as classical thermal motion's, the cubic forces are 20% of the harmonic ones. The strongest bonds set that figure, which says little of a loosely held atom. Over all the modes, most of which carry little heat, the phonons' widths are on average 10.1% of their frequencies. Four-phonon collisions make 23% of the scattering of those that carry the heat.", "Half of the heat is carried by phonons below 60 cm⁻¹, and nine tenths below 374, in a spectrum that reaches 846 and whose widest gap runs from 705 to 760. Half is carried by free paths of over 4.9 nm, in modes that hold 0.93% of the heat capacity. Half is carried by phonons that are faster than 2.6 km/s, and half by those that live longer than 2.1 ps. These medians follow whichever modes still carry the heat, so more scattering can raise them.", "By frequency, in steps of 100 cm⁻¹ from zero, the shares of the heat are 69, 14, 4, 4, 3 and 3%, with 3% above 600. By branch, counted from the lowest at each wavevector, the first 6 carry 20, 20, 12, 4, 3 and 3%, and the other 90 together 37%.", "These are the 8 modes with the largest shares of the heat on this mesh of 275 wavevectors, each with its number of equivalent wavevectors, its frequency, speed and lifetime, and their joint share: branch 2 at q = (0, 1/11, 0), ×2, 29 cm⁻¹, 3.6 km/s, 30 ps, 5.8%; branch 2 at q = (1/5, 1/11, 0), ×4, 33 cm⁻¹, 3.3 km/s, 17 ps, 4.4%; branch 3 at q = (1/5, 0, 0), ×2, 34 cm⁻¹, 5.5 km/s, 11 ps, 3.6%; branch 1 at q = (0, 0, 1/5), ×2, 18 cm⁻¹, 3.0 km/s, 28 ps, 2.6%; branch 1 at q = (1/5, 0, 0), ×2, 18 cm⁻¹, 2.9 km/s, 28 ps, 2.5%; branch 3 at q = (0, 0, 1/5), ×2, 27 cm⁻¹, 4.2 km/s, 12 ps, 2.3%; branch 1 at q = (1/5, 0, 1/5), ×4, 20 cm⁻¹, 2.2 km/s, 24 ps, 2.3%; branch 2 at q = (0, 0, 1/5), ×2, 21 cm⁻¹, 3.5 km/s, 14 ps, 1.8%. The modes nearest Γ also stand for the longer waves that the mesh misses, so their shares, and those of the lowest frequencies, depend on the mesh. The four-phonon rates are sampled at random, so the lifetime and share of a mode that is scattered mostly that way can be far off.", "It would be 23% higher without four-phonon scattering, the same with one isotope of each element, and 2% lower by relaxation times, which treat every collision as resisting the flow. Tunnelling between modes gives 45% of it, or 0.76 W/(m K), which is left out of the shares of the heat above. Tunnelling isn't calculated again for any figure in grains, with one isotope or without four-phonon scattering. Our own correction for the longest sound waves, which phono3py's mesh samples poorly, gives 8% of the conductivity. In grains of 100 nm, whose walls scatter every phonon, it is 1.55 W/(m K), or 91% as much.", "At 600 K its phonons are strongly damped. Heat then also shifts their frequencies, which is left out, and can change the value by a third or more.", "A separate calculation of its harmonic spectrum, by frozen waves, found no imaginary mode at its own wavevectors."]}, "run_times": {"this_property": ["Drawing of randomly displaced supercells: 2 s on 4 vCPUs (AMD EPYC).", "r²SCAN single point, 44 runs: from 9 s (96 atoms, 2 k-points) to 85 s (160 atoms, 2×2×2 k-mesh) on 16 vCPUs, summing to 18 min.", "r²SCAN single point, 6 runs (96 atoms, 1 k-point): 13 to 35 s each on 4 vCPUs, summing to 2.1 min.", "r²SCAN DFPT permittivity and Born charges with their ground state (32 atoms, 20 k-points, further k-points of its own for the field's response): 28 s on 16 vCPUs (AMD EPYC).", "phono3py and FourPhonon, phonon Boltzmann transport with three-phonon scattering and randomly sampled four-phonon processes, after a fit of force constants to given forces (32 atoms, 275 three-phonon q-points): 7.6 min on 16 vCPUs (AMD EPYC).", "Together these used 7.2 vCPU-hours."]}}